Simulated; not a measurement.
{"formula": "Ba3CrTi2O9", "space_group": "C2/m", "property": "relaxed structure and formation energy", "method": {"name": "r²SCAN+U (U = 1 eV on Cr and 1.4 eV on Ti)", "program": "dft", "known_error": "On oxides and halides with a U in our tests, it missed measured formation enthalpies by 0.03 eV per atom and volumes by 1% on average. Its competing phases and elements may have used any of our builds. Put on one zero, their energies agreed within 0.13 meV per atom in nine of ten, but about one magnetic run in fifty ended in another state."}, "notes": ["A learned potential took the relaxation's first steps, and DFT finished it. No distortion of lower symmetry was looked for, except any that an order of spins or orbitals brings, so the crystal may be unstable against one.", "The hull is built from a list of measured and predicted phases of these elements, in the same method. Most of those were relaxed by a learned potential and then loosely by DFT, which in a few left the potential's cell as it was.", "The energies of the metals with a U, and of O₂, F₂ and Cl₂, each have a shift that is fitted to measured formation enthalpies.", "A label such as Ba1 counts that element's sites, in the structure's order.", "The formation energy is relative to bcc Ba, Cr's fitted energy, Ti's fitted energy and O₂'s fitted energy.", "Our list of phases has no other structure of this formula, so none was compared.", "Its gap is called direct or indirect in the zone of the magnetic cell, which is twice as large as the crystal's primitive cell and folds its bands.", "r²SCAN+U can choose the wrong magnetic order, or give one to a crystal that really has none.", "With a U, an order of the d orbitals can distort a crystal far more than it really does."], "caution": "Some of these results are doubtful; see the notes after them.", "values": {"formation_energy_eV_per_atom": -3.119, "energy_above_hull_meV_per_atom": 42, "band_gap_eV": 0.45, "gap_is_direct": true, "least_direct_gap_eV": 0.45, "density_g_per_cm3": 6.21, "volume_Å3_per_atom": 12.55, "magnetic_order": "antiferromagnetic", "kind_of_order_is_decided_in_this_method": true, "net_moment_μB_per_formula_unit": 0.0, "dimensions_of_bonding": 3, "is_polar": false, "nearest_neighbours_Å": {"Cr–O": 1.93, "Ti–O": 1.94, "Ba–O": 2.78}, "neighbours": {"Ba1 and Ba2": "12 O at 2.78 to 2.83 Å [BaO₁₂ cuboctahedron]", "Cr": "6 O (4 at 1.93 and 2 at 2.04 Å) [CrO₆ octahedron]", "Ti": "6 O at 1.94 to 2.04 Å [TiO₆ octahedron]", "O1 and O2": "2 Ti at 1.98 to 2.02 Å (180° apart) and 4 Ba at 2.80 to 2.83 Å", "O3 and O4": "1 Ti at 1.94 to 2.04 Å, 1 Cr at 1.93 to 2.04 Å (Ti–O–Cr 179°) and 4 Ba at 2.78 to 2.83 Å"}, "shortest_distances_of_other_pairs_Å": {"Ba–Ti": 3.42, "Ba–Cr": 3.44, "Ba–Ba": 3.95, "Ti–Ti": 3.95, "Cr–Ti": 3.96}, "lowest_mixture_of_other_formulas": [{"formula": "BaTiO3", "space_group": "R3m", "share_of_atoms": 0.667, "formation_energy_eV_per_atom": -3.412, "structure_is_from": "the Materials Project"}, {"formula": "Ba3Cr2O8", "space_group": "C2", "share_of_atoms": 0.217, "formation_energy_eV_per_atom": -2.686, "structure_is_from": "the Materials Project"}, {"formula": "BaCr2O4", "space_group": "Pmmn", "share_of_atoms": 0.117, "formation_energy_eV_per_atom": -2.611, "structure_is_from": "the Materials Project"}], "energy_above_that_mixture_meV_per_atom": 42}, "structure": {"cell": {"a": 9.765, "b": 5.601, "c": 6.883, "beta": 90.5}, "sites": [["Ba", "2a", 0, 0, 0], ["Ba", "4i", 0.3336, 0, 0.6647], ["Cr", "2c", 0, 0, 0.5], ["Ti", "4i", 0.3311, 0, 0.168], ["O", "2b", 0, 0.5, 0], ["O", "4e", 0.25, 0.25, 0], ["O", "4i", 0.1705, 0, 0.3314], ["O", "8j", 0.0802, 0.2438, 0.6626]], "relaxed_in": "r²SCAN+U (U = 1 eV on Cr and 1.4 eV on Ti)", "before_relaxation": {"source": "a calculated one from the Alexandria database", "space_group": "P-3m1", "cell": {"a": 5.678, "c": 6.966}, "sites": [["Ba", "1a", 0, 0, 0], ["Ba", "2d", "1/3", "2/3", 0.3345], ["Cr", "1b", 0, 0, 0.5], ["Ti", "2d", "1/3", "2/3", 0.8322], ["O", "3e", 0.5, 0, 0], ["O", "6i", 0.1653, 0.8347, 0.6664]]}}, "notes_on_the_results": {"notes": ["The crystal's structure is within 0.1 Å of space group P-3m1.", "The crystal's relaxation began in space group P-3m1 with 15 atoms in the primitive cell, and didn't keep that symmetry.", "Through its 12 O, Ba1 shares faces with 6 Ba, 2 Cr and 6 Ti, and corners with 12 Ba. Through its 12 O, Ba2 shares faces with 6 Ba, 3 Cr and 5 Ti, and corners with 12 Ba. Through its 6 O, Cr shares faces with 8 Ba, and corners with 6 Ti. Through its 6 O, Ti shares faces with 8 Ba, and corners with 3 Cr and 3 Ti (Ti–O–Ti 180°).", "Occupations of the d shells' natural orbitals, out of 1 for each spin, with U = 1 eV on Cr and 1.4 eV on Ti: Cr, majority 0.98 × 2, 0.42, 0.38, 0.34 and minority 0.33, 0.29, 0.21, 0.16 × 2; Ti, 0.29, 0.27, 0.19 × 2, 0.18 in both spins.", "The electrons with a U may settle in several states, and this is the lowest that a search found in this cell. The orbitals with a U have less symmetry than the starting structure, and the atoms were free to follow.", "In our tests on oxides of tetravalent or pentavalent Cr, so narrow a gap in r²SCAN with a U was typically a quarter of HSE06's. So it may be several times too narrow, though the only one that we could set against measurement was too wide."]}, "run_times": {"relaxation_and_ground_state": ["The learned potential PET-OMat, first guess at the structure, which DFT may not use (15 atoms): 10 s on 4 vCPUs (AMD EPYC).", "r²SCAN+U single point, 16 runs (15 atoms): from 20 s to 48 s (both of those: 48 k-points, spin-polarised) on 4 vCPUs (AMD EPYC), summing to 7.3 min.", "r²SCAN+U single point, 21 runs (spin-polarised): from 9 s (30 atoms, 24 k-points, light settings) to 2.7 min (30 atoms, 240 k-points) on 16 vCPUs (AMD EPYC), summing to 13 min.", "r²SCAN+U search for the lowest filling of the orbitals, 4 runs (spin-polarised, light settings): from 43 s (30 atoms, 12 k-points) to 1.8 min (15 atoms, 18 k-points) on 4 vCPUs (AMD EPYC), summing to 4.3 min.", "r²SCAN+U relaxation, 7 runs (spin-polarised): from 30 s (15 atoms, 90 k-points, 8 steps) to 2.4 min (30 atoms, 60 k-points, 12 steps) on 16 vCPUs (AMD EPYC), summing to 8.1 min.", "r²SCAN+U single point with band energies, 2 runs (30 atoms, 240 k-points, spin-polarised): 66 s (bands at 30 k-points) and 93 s (bands at 106 k-points) on 16 vCPUs (AMD EPYC).", "Together these used 7.0 vCPU-hours."]}}